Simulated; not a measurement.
{"formula": "AgHg2InS4", "space_group": "I-42m", "property": "surface energy and band edges", "of": {"face": "(1 1 0)", "termination": "half a plane of Hg2S2, with AgInS2 at 2.06 Å beneath it as cut"}, "method": {"name": "r²SCAN+rVV10 on a slab, with HSE06 for the band edges that are marked so", "program": "dft", "known_error": "In our tests on ten faces, ionisation energies were on average 0.4 eV off in HSE06 and 0.8 in r²SCAN, and up to 1.1 and 1.7 too low (MgO), and seven faces' affinities 0.3 and 0.4 eV off on average, and up to 0.9 and 1.2; the surface energy is untested."}, "notes": ["Those differ slightly, which adds to the error of any difference between the runs, and can by itself fail a check.", "The cut leaves half of one plane on each side, and a face that ends in a whole plane can have very different values.", "The cut breaks 8.3 Hg–S (2.56 Å) and 4.2 Ag–S (2.53 Å) bonds per nm², for the two new faces together.", "The slab is bare and stoichiometric. A learned potential (PET-OMat) chose its cut and starting positions, from which r²SCAN+rVV10 relaxed it, with its middle held. A reconstruction may have been missed.", "The values leave out spin–orbit coupling.", "The remaining notes are on the crystal's structure and ground state.", "r²SCAN+rVV10 puts Cu's and Ag's filled d levels too high, so such a compound's gap is typically 0.6 to 1.1 eV too narrow, and can close."], "caution": "Some of these results are doubtful; see the notes after them.", "values": {"surface_energy_J_per_m2": 0.47, "ionisation_energy_eV": 5.97, "electron_affinity_eV": 5.75, "ionisation_energy_hse06_eV": 6.37, "electron_affinity_hse06_eV": 5.48, "gap_at_face_eV": 0.22, "tensile_surface_stress_averaged_over_directions_N_per_m": 0.3, "outer_atoms_move_out_from_slab_middle_A": {"S": 0.2, "Hg": -0.9}}, "structure": {"cell": {"a": 5.88, "c": 11.528}, "sites": [["Ag", "2a", 0, 0, 0], ["Hg", "4d", 0, 0.5, 0.25], ["In", "2b", 0, 0, 0.5], ["S", "8i", 0.2457, 0.2457, 0.379]], "relaxed_in": "r²SCAN+rVV10", "starting_structure": "a calculated one from the Alexandria database", "slab": {"atoms": 40, "thickness_A": 20.8, "surface_cell": {"a": 7.11, "b": 7.11, "gamma": 108.4}}}, "ground_state": {"method": "r²SCAN+rVV10", "program": "dft", "energy_above_hull_meV_per_atom": 23, "magnetic_order": "none"}, "notes_on_the_results": {"notes": ["Relaxing moves Hg atoms by up to 1.2 Å, so the values are of a face that has rearranged, and may no longer end as it was cut.", "Another cut of this face gives 0.47 J/m², as the mean of its two sides."]}, "run_times": {"this_property": ["The learned potential PET-OMat, first guess at the structure, which DFT may not use (8 atoms): 11 s on 4 vCPUs (Intel Xeon).", "The learned potential PET-OMat, screening and relaxations of candidate slabs, 3 runs (at most 128 atoms): from 30 s (1 face) to 4.5 min (13 faces) on 16 vCPUs, summing to 6.3 min.", "r²SCAN+rVV10 relaxation in a fixed cell, 8 runs (cell with vacuum): from 22 s (24 atoms, 16 k-points, 4 steps) to 2.0 min (64 atoms, 8 k-points, 6 steps) on 16 vCPUs, summing to 8.0 min.", "r²SCAN+rVV10 single point, 10 runs (cell with vacuum): from 16 s (24 atoms, 16 k-points) to 66 s (64 atoms, 15 k-points) on 16 vCPUs (AMD EPYC), summing to 5.5 min.", "r²SCAN+rVV10 single point, 6 runs: from 17 s (8 atoms, 144 k-points) to 51 s (16 atoms, 105 k-points) on 4 vCPUs (AMD EPYC), summing to 3.1 min.", "r²SCAN+rVV10 single point with band energies, 4 runs (cell with vacuum): from 42 s (32 atoms, 25 k-points, bands at 28 k-points) to 2.2 min (64 atoms, 15 k-points, bands at 18 k-points) on 16 vCPUs (AMD EPYC), summing to 4.9 min.", "r²SCAN+rVV10 single point with band energies, 2 runs (8 atoms, bands at 1 k-point): 9 s (75 k-points) and 12 s (5×5×5 k-mesh) on 4 vCPUs (AMD EPYC).", "HSE06 single point (8 atoms, 75 k-points): 16 s on 16 vCPUs (AMD EPYC).", "HSE06 single point, 4 runs: from 30 s (8 atoms, 75 k-points) to 7.7 min (24 atoms, 9 k-points, cell with vacuum) on 16 vCPUs (AMD EPYC), summing to 20 min.", "HSE06 single point (48 atoms, 6 k-points, cell with vacuum): 31 min on 32 vCPUs (AMD EPYC).", "HSE06 single point with band energies (8 atoms, 75 k-points, bands at 3 k-points): 39 s on 16 vCPUs (AMD EPYC).", "Together these used 29 vCPU-hours.", "These runs were for 4 cuts of its faces together."]}}